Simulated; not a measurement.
{"formula": "LaNiGa", "space_group": "C2/m", "property": "relaxed structure and formation energy", "method": {"name": "r²SCAN", "program": "dft", "known_error": "On alloys and other crystals with few anions or none in our tests, it missed measured formation enthalpies by 0.05 eV per atom and volumes by 1.5% on average. Its competing phases and elements may have used any of our builds. Put on one zero, their energies agreed within 0.13 meV per atom in nine of ten, but about one magnetic run in fifty ended in another state."}, "notes": ["A learned potential took the relaxation's first steps, and DFT finished it. No distortion of lower symmetry was looked for, except any that an order of spins or orbitals brings, so the crystal may be unstable against one.", "The hull is built from a list of measured and predicted phases of these elements, in the same method. Most of those were relaxed by a learned potential and then loosely by DFT, which in a few left the potential's cell as it was.", "In our tests the cohesive energies of 22 transition metals missed by 0.4 eV per atom on average, and a compound carries its elements' errors in proportion.", "The states at the Fermi level are averaged over about 0.1 eV.", "The formation energy is relative to double hcp La, ferromagnetic fcc Ni and α-Ga."], "values": {"formation_energy_eV_per_atom": -0.606, "energy_above_hull_meV_per_atom": 9, "cohesive_energy_eV_per_atom": 4.41, "band_gap_eV": 0.0, "states_at_fermi_level_per_eV_per_atom": 0.5, "unenhanced_sommerfeld_coefficient_mJ_per_K2_per_mol_of_atoms": 1.18, "density_g_per_cm3": 7.19, "volume_Å3_per_atom": 20.58, "magnetic_order": "none", "dimensions_of_bonding": 3, "is_polar": false, "nearest_neighbours_Å": {"Ni–Ga": 2.43, "La–Ni": 2.67}, "neighbours": {"La": "4 Ni (1 at 2.67, 1 at 2.86 and 2 at 3.22 Å, the nearest two 138° apart), 7 Ga at 3.25 to 3.43 Å and 4 La (1 at 3.53, 1 at 3.84 and 2 at 3.90 Å) [1 more Ni at 3.62 Å]", "Ni": "3 Ga (2 at 2.43 and 1 at 2.48 Å), 2 Ni at 2.62 Å and 4 La (1 at 2.67, 1 at 2.86 and 2 at 3.22 Å)", "Ga": "3 Ni (2 at 2.43 and 1 at 2.48 Å), 1 Ga at 3.17 Å and 7 La at 3.25 to 3.43 Å"}, "lowest_mixture_of_other_formulas": [{"formula": "LaNi2Ga", "space_group": "Pmma", "share_of_atoms": 0.444, "formation_energy_eV_per_atom": -0.507, "structure_is_by_analogy": true}, {"formula": "La3Ni2Ga2", "space_group": "Pbcm", "share_of_atoms": 0.389, "formation_energy_eV_per_atom": -0.533, "structure_is_from": "the Materials Project"}, {"formula": "LaGa2", "space_group": "P6/mmm", "share_of_atoms": 0.167, "formation_energy_eV_per_atom": -0.819, "structure_is_from": "the Materials Project"}], "energy_above_that_mixture_meV_per_atom": -37}, "measured": ["Measured on LaGaNi (P21/c): volume 20.64 Å³/atom (diffraction)."], "structure": {"cell": {"a": 11.387, "b": 4.266, "c": 5.17, "beta": 100.41}, "sites": [["La", "4i", 0.1172, 0, 0.3179], ["Ni", "4i", 0.2048, 0, 0.8729], ["Ga", "4i", 0.3998, 0, 0.1767]], "relaxed_in": "r²SCAN", "before_relaxation": {"source": "a calculated one from the Alexandria database", "space_group": "C2/m", "cell": {"a": 11.419, "b": 4.294, "c": 5.19, "beta": 100.6}, "sites": [["La", "4i", 0.1185, 0, 0.3154], ["Ni", "4i", 0.2055, 0, 0.8678], ["Ga", "4i", 0.4024, 0, 0.1821]]}}, "notes_on_the_results": {"notes": ["The crystal lies 9 meV per atom above another structure of this formula, one from the Materials Project in space group P2_1/c. That structure has a formation energy of −0.615 eV per atom and 20.7 Å³ per atom, and is listed with 12 atoms in its primitive cell. On its own mesh of k-points, that structure's gap is zero in r²SCAN.", "No lower state came from starting with parallel or opposed spins."]}, "run_times": {"relaxation_and_ground_state": ["The learned potential PET-OMat, first guess at the structure, which DFT may not use (6 atoms): 9 s on 4 vCPUs (AMD EPYC).", "r²SCAN single point, 9 runs (6 atoms): from 10 s (270 k-points, light settings) to 24 s (768 k-points) on 4 vCPUs (AMD EPYC), summing to 2.2 min.", "r²SCAN single point, 4 runs (12 atoms, spin-polarised, light settings): from 9 s (135 k-points) to 11 s (144 k-points) on 16 vCPUs (AMD EPYC), summing to 39 s.", "r²SCAN relaxation (6 atoms, 360 k-points, 6 steps): 13 s on 16 vCPUs (AMD EPYC).", "r²SCAN single point with band energies (6 atoms, 405 k-points, bands at 543 k-points): 17 s on 16 vCPUs (AMD EPYC).", "Together these used 28 vCPU-minutes."]}}